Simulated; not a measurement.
{"formula": "K2RhBr5", "space_group": "Cmcm", "property": "electric field gradients and quadrupole couplings", "method": {"name": "r²SCAN+rVV10", "program": "dft", "known_error": "In our tests on 74 crystals, 83 quadrupole couplings of various elements lay typically 10% from the measured ones, and within 25% four times in five, though small ones can be far off."}, "notes": ["The gradients are for atoms at rest. Vzz is the tensor's principal value of largest size. A coupling is the size of eQVzz/h, for the isotope's tabulated quadrupole moment Q (Stone, IAEA, INDC(NDS)-0833, 2021). A site's number counts its element's sites in the structure's order."], "caution": "The crystal's structure or ground state is in some doubt; see the notes after the results.", "structure": {"cell": {"a": 11.245, "b": 9.518, "c": 9.4}, "sites": [["K", "8g", 0.2419, 0.2441, 0.25], ["Rh", "4a", 0, 0, 0], ["Br", "4c", 0, 0.9116, 0.25], ["Br", "8e", 0.2231, 0, 0], ["Br", "8f", 0, 0.259, 0.049]], "relaxed_in": "r²SCAN+rVV10", "starting_structure": "a calculated one, made by putting other elements into a structure from the Materials Project or the Crystallography Open Database and relaxing it with the learned potential PET-OMat"}, "values": {"sites": {"K": {"Vzz_1e21_V_per_m2": 0.82, "asymmetry": 0.32, "isotope": "39K", "quadrupole_coupling_size_MHz": 1.2, "highest_NQR_line_MHz": 0.611}, "Rh": {"Vzz_1e21_V_per_m2": 5.5, "asymmetry": 0.31}, "Br1": {"Vzz_1e21_V_per_m2": 42.9, "asymmetry": 0.74, "Vzz_axis": "along c", "isotope": "79Br", "quadrupole_coupling_size_MHz": 320, "highest_NQR_line_MHz": 174}, "Br2": {"Vzz_1e21_V_per_m2": 37.1, "asymmetry": 0.11, "Vzz_axis": "along a (towards a neighbouring Rh)", "isotope": "79Br", "quadrupole_coupling_size_MHz": 277, "highest_NQR_line_MHz": 139}, "Br3": {"Vzz_1e21_V_per_m2": 41.4, "asymmetry": 0.01, "Vzz_axis": "towards a neighbouring Rh", "isotope": "79Br", "quadrupole_coupling_size_MHz": 309, "highest_NQR_line_MHz": 155}}}, "ground_state": {"method": "r²SCAN+rVV10", "program": "dft", "energy_above_hull_meV_per_atom": 37, "magnetic_order": "none"}, "notes_on_the_results": {"notes": ["By Löwdin's projections, Br1's p orbital along the axis of Vzz holds 1.50 electrons, and the two across it 1.88 each on average; Br2's p orbital along the axis of Vzz holds 1.60 electrons, and the two across it 1.95 each on average; Br3's p orbital along the axis of Vzz holds 1.58 electrons, and the two across it 1.95 each on average. These counts move charge from anions to cations, so they compare only between sites with like neighbours, and to about 0.03 electron. In our tests such counts followed large changes of a gradient, but not always those of about 10%.", "The remaining notes are on the crystal's structure and ground state.", "In our tests on compounds of Rh, Ir, Pd, Pt or Au with oxygen or a halogen, so narrow a gap in r²SCAN+rVV10 was typically 45 to 65% narrower than HSE06's, which may itself be too wide."]}, "run_times": {"this_property": ["r²SCAN+rVV10 single point with electric field gradients (16 atoms, 72 k-points): 33 s on 4 vCPUs (Intel Xeon).", "r²SCAN+rVV10 single point (16 atoms, 72 k-points): 45 s on 4 vCPUs (Intel Xeon).", "Together these used 5.2 vCPU-minutes."]}}